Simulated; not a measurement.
{"formula": "Rb3PdH5", "space_group": "P4/mbm", "property": "point defect", "of": {"defect": "interstitial Pd"}, "method": {"name": "HSE06 supercell at one k-point, with the atoms held where r²SCAN left them after a search in PBEsol, and corrected for its size", "program": "VASP 6.6.1, with our DFT code for the band gap and the permittivities, and pydefect 0.10.1 for the correction"}, "notes": ["Charges from +4 to −2 were calculated, in a supercell of 54 atoms whose images lie 9.8 Å apart. There, at one mean-value k-point, away from Γ, VASP relaxed 17 defect structures with PBEsol, and then, with r²SCAN, the best at each charge that the defect held. A relaxation stops, often at its first step in the second functional, once it is predicted to gain under 4 meV more in the first or 8 meV in the second, and that gain is counted. One that runs out of steps may have up to 50 meV left. The size correction (after Kumagai and Oba) uses a static permittivity of 7.9 to 8.9 by axis.", "VASP then ran HSE06 on five of the defect's structures and on the perfect cell, with the atoms held. Those are the states that were stable in r²SCAN or might become so, with any other spin that lay lowest in PBEsol but that neither of the two could hold, and the hybrid hasn't tested any other charge. The valence-band top is the perfect cell's highest level, moved by r²SCAN's step from its k-point to the true top, and the gap of 3.8 eV is HSE06's by our DFT code.", "Where Pd has a partly filled d or f shell, its levels are less sure, since its structures and spins come from semilocal functionals, and a hybrid too can misplace such a shell.", "Each charge's spin was chosen at a k-point that splits degenerate levels, and in PBEsol unless another came close there, so a higher one may be the true one. Only its likeliest places were calculated, so a lower one may have been missed. Only the nearest neighbours are listed, so longer bonds may be left out.", "In such a compound of Pd, HSE06's gap may be too wide as well as too narrow, and the levels' depths err with it.", "The remaining notes are on the crystal's structure and ground state.", "The gap in r²SCAN is typically 20 to 30% too narrow, by our tests."], "caution": "Some of these results are doubtful; see the notes after them.", "structure": {"cell": {"a": 7.727, "c": 6.024}, "sites": [["Rb", "2a", 0, 0, 0], ["Rb", "4h", 0.1841, 0.6841, 0.5], ["Pd", "2d", 0, 0.5, 0], ["H", "2b", 0, 0, 0.5], ["H", "8k", 0.3922, 0.8922, 0.1911]], "relaxed_in": "r²SCAN", "starting_structure": "a measured one, of the deuterated compound, from the Crystallography Open Database"}, "values": {"host_band_gap_eV": 3.8, "stable_charges": null, "transition_levels": [{"charges": "+2/+1", "above_valence_band_eV": 0.67, "below_conduction_band_eV": 3.13}, {"charges": "+1/0", "above_valence_band_eV": 0.97, "below_conduction_band_eV": 2.83}, {"charges": "0/-1", "above_valence_band_eV": null, "below_conduction_band_eV": null}]}, "ground_state": {"method": "r²SCAN", "program": "our DFT code", "energy_above_hull_meV_per_atom": 0, "magnetic_order": "none"}, "notes_on_the_results": {"notes": ["The study in r²SCAN has these doubts. At a charge of −1, but for the move of the conduction-band bottom to HSE06's, electrons are bound hardly more deeply than in the perfect crystal, if at all, and may lie on the host. So that charge isn't counted. At a charge of −2, but for the move of the conduction-band bottom to HSE06's, electrons are bound hardly more deeply than in the perfect crystal, if at all, and may lie on the host. So that charge isn't counted. Whether a charge more negative than 0 is stable isn't known, since that turns on an energy that this method can't give. The hybrid ran only on its structures, so a level beside a charge of −1 and −2 isn't settled here either.", "As the Fermi level rises through the gap, the defect's charge seems to go from +2 to +1, then 0, then −1. (+2/+1) lies 0.67 eV above the valence-band top and 3.13 eV below the conduction-band bottom. (+1/0) lies 0.97 eV above the valence-band top and 2.83 eV below the conduction-band bottom. (0/−1) isn't settled, and came out 3.66 eV above the valence-band top and 0.14 eV below the conduction-band bottom.", "Counting from the valence-band top, the study from r²SCAN's energies, in the same gap, has (+2/+1) at 0.46 eV; (+1/0) at 0.89 eV; (0/−1) at 3.54 eV; (−1/−2) at 3.70 eV. Not all of that study's levels are settled.", "At a charge of +2, it has 4 H at 1.68 to 1.71 Å, and 2 H atoms have moved 1.6 Å towards it. At a charge of +1, with one unpaired electron and 66% of the atoms' spin on one Pd, it has 3 H at 1.75 Å, and one H atom has moved 1.6 Å towards it. At a charge of 0, it has 3 H at 1.76 to 1.84 Å, and 2 H atoms have moved 1.1 to 1.5 Å off their sites. At a charge of −1, with one unpaired electron and 53% of the atoms' spin on two Pd and two Rb, it has 3 H at 1.73 to 1.84 Å, and one H atom has moved 2.0 Å off its site."], "on_the_method": {"known_error": "This sort of defect wasn't checked systematically, but donors' levels deeper than 0.1 eV were 0.3 eV from measured ones on average, and anion vacancies' 0.5 eV."}}, "run_times": {"this_property": ["Our DFT code, r²SCAN single point (18 atoms, 36 k-points): 14 s on 4 vCPUs (Intel Xeon).", "Our DFT code, HSE06 single point with band energies (18 atoms, 3×3×3 k-mesh, bands at 2 k-points): 23 s on 16 vCPUs (AMD EPYC).", "Our DFT code, r²SCAN single point with band energies (18 atoms, 54 k-points, bands at 4 k-points): 17 s on 4 vCPUs (Intel Xeon).", "Our DFT code, r²SCAN DFPT Γ-point phonons, permittivity and Born charges with their ground state (18 atoms, 36 k-points, further k-points of its own for the field's response): 17 s on 16 vCPUs (AMD EPYC).", "pydefect, finite-size charge corrections, 25 runs: 2 s each on 4 vCPUs (AMD EPYC), summing to 50 s.", "Its runs, timed or not, include those on the perfect crystal, and the semilocal search for the defect's structures."]}}